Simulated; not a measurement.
{"formula": "Ca2Pd5Ga5", "space_group": "Pmmm", "property": "electric field gradients and quadrupole couplings", "method": {"name": "r²SCAN", "program": "our DFT code", "known_error": "In our tests on 74 crystals, 83 quadrupole couplings of various elements lay typically 10% from the measured ones, and within 25% four times in five, though small ones can be far off."}, "notes": ["The gradients are for atoms at rest. Vzz is the tensor's principal value of largest size. A coupling is the size of eQVzz/h, for the isotope's tabulated quadrupole moment Q (Stone, IAEA, INDC(NDS)-0833, 2021). A site's number counts its element's sites in the structure's order."], "caution": "Some of these results are doubtful; see the notes after them.", "values": {"sites": {"Ca1": {"Vzz_1e21_V_per_m2": 4.24, "asymmetry": 0.27, "isotope": "43Ca", "quadrupole_coupling_size_MHz": 4.19, "highest_NQR_line_MHz": 0.89}, "Ca2": {"Vzz_1e21_V_per_m2": 2.26, "asymmetry": 0.27, "isotope": "43Ca", "quadrupole_coupling_size_MHz": 2.23, "highest_NQR_line_MHz": 0.474}, "Pd1": {"Vzz_1e21_V_per_m2": 6.75, "asymmetry": 0.09, "isotope": "105Pd", "quadrupole_coupling_size_MHz": 108, "highest_NQR_line_MHz": 32.3}, "Pd2": {"Vzz_1e21_V_per_m2": 3.47, "asymmetry": 0.05, "isotope": "105Pd", "quadrupole_coupling_size_MHz": 55.4, "highest_NQR_line_MHz": 16.6}, "Pd3": {"Vzz_1e21_V_per_m2": 1.59, "asymmetry": 0.77, "isotope": "105Pd", "quadrupole_coupling_size_MHz": 25.4, "highest_NQR_line_MHz": 6.99}, "Ga1": {"Vzz_1e21_V_per_m2": -8.42, "asymmetry": 0.62, "Vzz_axis": "along a", "isotope": "69Ga", "quadrupole_coupling_size_MHz": 34.8, "highest_NQR_line_MHz": 18.5}, "Ga2": {"Vzz_1e21_V_per_m2": 7.27, "asymmetry": 0.94, "Vzz_axis": "at 79° to its shortest bond (to Pd)", "isotope": "69Ga", "quadrupole_coupling_size_MHz": 30.1, "highest_NQR_line_MHz": 17.1}}}, "structure": {"cell": {"a": 4.23, "b": 5.34, "c": 9.427}, "sites": [["Ca", "1a", 0, 0, 0], ["Ca", "1g", 0, 0.5, 0.5], ["Pd", "1d", 0.5, 0, 0.5], ["Pd", "2q", 0, 0, 0.3093], ["Pd", "2r", 0, 0.5, 0.1653], ["Ga", "1f", 0.5, 0.5, 0], ["Ga", "4v", 0.5, 0.2523, 0.2613]], "relaxed_in": "r²SCAN", "starting_structure": "a calculated one from the Alexandria database"}, "ground_state": {"method": "r²SCAN", "program": "our DFT code", "energy_above_hull_meV_per_atom": 55, "magnetic_order": "none"}, "notes_on_the_results": {"notes": ["By Löwdin's projections, Ga1's p orbital along the axis of Vzz holds 0.89 electrons, and the two across it 0.69 each on average; Ga2's p orbital along the axis of Vzz holds 0.73 electrons, and the two across it 0.81 each on average. These counts move charge from anions to cations, so they compare only between sites with like neighbours, and to about 0.03 electron. In our tests such counts followed large changes of a gradient, but not always those of about 10%.", "The gradient at Pd1, Pd2 and Pd3 is what is left of large parts that cancel. In our repeats of gradients over 0.3 × 10²¹ V/m² that passed our other checks, our DFT code's and VASP's sizes differed by over a quarter at 3 of 36 sites of Pd and 12 of 55 of Pt.", "At Ca1, Ca2, Pd1, Pd2 and Pd3, a coarser mesh of k-points may change the gradient by up to a quarter, or by 0.04 × 10²¹ V/m² where it is small.", "Where the asymmetry is near 1, Vzz's sign and axis say little."]}, "run_times": {"this_property": ["Our DFT code, r²SCAN single point with electric field gradients, 2 runs (12 atoms): 16 s (432 k-points) and 24 s (880 k-points) on 16 vCPUs (Intel Xeon).", "Our DFT code, r²SCAN single point (12 atoms, 432 k-points): 14 s on 16 vCPUs (Intel Xeon).", "Together these used 14 vCPU-minutes."]}}